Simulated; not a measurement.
{"formula": "Ta4W3", "space_group": "I4/mmm", "property": "Bader charges", "method": {"name": "r²SCAN, with Bader's analysis of the density", "program": "our DFT code", "known_error": "In our tests on over 100 crystals, our DFT code's and VASP's mean charges of an element differed by 0.01 e in the median, and by about 0.3 e at most, in perchlorates, where our DFT code's match a calculation with all the electrons."}, "notes": ["Sites are numbered by element in the order of the structure's list, and are given only where an element's atoms differ by 0.05 e or more.", "A Bader charge is not an oxidation state: in a salt it's usually smaller, and in an alloy it also counts how the atoms share the space.", "Our own script averages the atoms' charges, and gives any maximum of the density on a bond between two like atoms of a non-metal or metalloid to those atoms.", "Electrons between the atoms, as in an electride, count as an atom's unless the density has a maximum there.", "The values leave out spin–orbit coupling."], "structure": {"cell": {"a": 3.223, "c": 22.924}, "sites": [["Ta", "4e", 0, 0, 0.1454], ["Ta", "4e", 0, 0, 0.4304], ["W", "2a", 0, 0, 0], ["W", "4e", 0, 0, 0.2834]], "relaxed_in": "r²SCAN", "starting_structure": "a calculated one from the Alexandria database"}, "values": {"mean_charges_e": {"Ta": 0.38, "W": -0.51}, "charges_of_unlike_sites_e": {"W1": -0.75, "W2": -0.39}, "mean_basin_volumes_Å3": {"Ta": 16.1, "W": 18.2}}, "ground_state": {"method": "r²SCAN", "program": "our DFT code", "energy_above_hull_meV_per_atom": 20, "magnetic_order": "none"}, "run_times": {"this_property": ["Our DFT code, r²SCAN single point with Bader charges (7 atoms, 675 k-points): 33 s on 4 vCPUs (AMD EPYC)."]}}